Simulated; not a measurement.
{"formula": "NaSb(CO3)(SO4)", "space_group": "P2_1", "property": "relaxed structure and formation energy", "method": {"name": "r²SCAN", "program": "dft", "known_error": "On oxides and halides in our tests, it missed measured formation enthalpies by 0.07 eV per atom and volumes by 1% on average. Its competing phases and elements may have used any of our builds. Put on one zero, their energies agreed within 0.13 meV per atom in nine of ten, but about one magnetic run in fifty ended in another state."}, "notes": ["The values with spin–orbit coupling rest on a further run, with no atom moved. All the others leave it out.", "The hull is built from a list of measured and predicted phases of these elements, in the same method. Most of those were relaxed by a learned potential and then loosely by DFT, which in a few left the potential's cell as it was.", "A label such as O1 counts that element's sites, in the structure's order.", "Our list of phases has no other structure of this formula, so none was compared.", "The gap in r²SCAN is typically 20 to 30% too narrow, by our tests."], "caution": "Some of these results are doubtful; see the notes after them.", "values": {"formation_energy_eV_per_atom": -1.53, "energy_above_hull_meV_per_atom": 54, "cohesive_energy_eV_per_atom": 4.63, "band_gap_eV": 4.7, "gap_is_direct": true, "least_direct_gap_eV": 4.7, "density_g_per_cm3": 2.76, "volume_Å3_per_atom": 16.44, "magnetic_order": "none", "formation_energy_with_spin_orbit_eV_per_atom": -1.527, "band_gap_with_spin_orbit_eV": 4.61, "least_direct_gap_with_spin_orbit_eV": 4.61, "dimensions_of_bonding": 3, "is_polar": true, "nearest_neighbours_Å": {"C–O": 1.21, "S–O": 1.45, "Sb–O": 2.03, "Na–O": 2.23}, "neighbours": {"Na": "5 O at 2.23 to 2.55 Å [distorted NaO₅ square pyramid; 1 more O at 3.10 Å]", "Sb": "5 O at 2.03 to 2.31 Å", "C": "3 O (1 at 1.21, 1 at 1.33 and 1 at 1.35 Å)", "S": "4 O at 1.45 to 1.51 Å", "O1 and O6": "1 C at 1.33 to 1.35 Å, 1 Sb at 2.03 to 2.13 Å (C–O–Sb 91 to 95°) and 1 Na at 2.39 to 2.40 Å", "O2": "1 S at 1.51 Å, 1 Sb at 2.27 Å (S–O–Sb 117°) and 1 Na at 2.55 Å", "O3 and O4": "1 S at 1.48 to 1.50 Å and 1 Sb at 2.25 to 2.31 Å (S–O–Sb 116 to 138°)", "O5": "1 C at 1.21 Å and 1 Na at 2.23 Å", "O7": "1 S at 1.45 Å and 1 Na at 2.35 Å"}, "shortest_distances_of_other_pairs_Å": {"Sb–C": 2.53, "Na–Sb": 3.62}, "lowest_mixture_of_other_formulas": [{"formula": "Sb2O2(SO4)", "space_group": "P2_12_12", "share_of_atoms": 0.409, "formation_energy_eV_per_atom": -1.432, "structure_is_by_analogy": true}, {"formula": "Na2SO4", "space_group": "Fddd", "share_of_atoms": 0.318, "formation_energy_eV_per_atom": -1.969, "structure_is_from": "the Materials Project"}, {"formula": "CO2", "space_group": "Pa-3", "share_of_atoms": 0.273, "formation_energy_eV_per_atom": -1.365, "structure_is_from": "the Materials Project"}], "energy_above_that_mixture_meV_per_atom": 54}, "structure": {"cell": {"a": 5.604, "b": 6.687, "c": 9.663, "beta": 93.06}, "sites": [["Na", "2a", 0.268, 0, 0.1909], ["Sb", "2a", 0.1915, 0.7585, 0.63], ["C", "2a", 0.2181, 0.7605, 0.8927], ["S", "2a", 0.2471, 0.278, 0.6051], ["O", "2a", 0.0174, 0.7681, 0.8091], ["O", "2a", 0.0797, 0.4349, 0.656], ["O", "2a", 0.2047, 0.2634, 0.4507], ["O", "2a", 0.1753, 0.0888, 0.6713], ["O", "2a", 0.2209, 0.7817, 0.0171], ["O", "2a", 0.406, 0.729, 0.8178], ["O", "2a", 0.5072, 0.8334, 0.361]], "relaxed_in": "r²SCAN", "before_relaxation": {"source": "a calculated one from the Materials Project", "space_group": "P2_1", "cell": {"a": 5.844, "b": 6.806, "c": 9.027, "beta": 94.49}, "sites": [["Na", "2a", 0.2435, 0, 0.2162], ["Sb", "2a", 0.2057, 0.7578, 0.6368], ["C", "2a", 0.2767, 0.7383, 0.9191], ["S", "2a", 0.2731, 0.2577, 0.5983], ["O", "2a", 0.0673, 0.7467, 0.8406], ["O", "2a", 0.1246, 0.4209, 0.6511], ["O", "2a", 0.2039, 0.2202, 0.4362], ["O", "2a", 0.2179, 0.0815, 0.6894], ["O", "2a", 0.305, 0.7536, 0.0544], ["O", "2a", 0.4437, 0.7167, 0.826], ["O", "2a", 0.4836, 0.8099, 0.3841]]}}, "notes_on_the_results": {"notes": ["DFT reaches this structure both by itself and after a learned potential has taken the relaxation's first steps. No distortion of lower symmetry was looked for, except any that an order of spins or orbitals brings, so the crystal may be unstable against one.", "The crystal's relaxation moved far from the starting structure.", "Through its 5 O, Na shares an edge with 1 Sb, and corners with 1 Sb, 3 C and 2 S. Through its 5 O, Sb shares edges with 1 Na and 1 C, and corners with 1 Na and 3 S. Through its 3 O, C shares an edge with 1 Sb, and corners with 3 Na. Through its 4 O, S shares corners with 2 Na and 3 Sb.", "The formation energy is relative to bcc Na, rhombohedral Sb, graphite, orthorhombic S₈ and O₂ molecules.", "No moments survive from a start with parallel spins.", "The band gap is direct, at the zone-boundary point k = (0.5, 0.5, 0). The valence bands are as high at the zone-boundary point k = (0.5, 0.5, −0.5), to within 0.01 eV. Here k is in the reciprocal axes of the conventional cell."]}, "run_times": {"relaxation_and_ground_state": ["The learned potential PET-MAD, first guess at the structure, which DFT may not use (22 atoms): 14 s on 4 vCPUs (Intel Xeon).", "r²SCAN single point, 3 runs (22 atoms): from 15 s (16 k-points) to 45 s (30 k-points, spin-polarised) on 4 vCPUs (Intel Xeon), summing to 95 s.", "r²SCAN single point (22 atoms, 120 k-points): 16 s on 16 vCPUs (Intel Xeon).", "r²SCAN relaxation, 3 runs (22 atoms): from 9 s (16 k-points, 2 steps) to 25 s (24 k-points, 11 steps) on 16 vCPUs (Intel Xeon), summing to 54 s.", "r²SCAN single point with band energies, 2 runs (22 atoms, 30 k-points): 11 s (bands at 22 k-points) and 16 s (bands at 78 k-points) on 16 vCPUs (Intel Xeon).", "r²SCAN+SOC single point with band energies (22 atoms, 16 k-points, bands at 13 k-points): 35 s on 16 vCPUs (Intel Xeon).", "Together these used 42 vCPU-minutes."]}}